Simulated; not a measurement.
{"formula": "TiF4", "space_group": "P2_1/c", "property": "lattice thermal conductivity", "of": {"temperature_K": 600}, "method": {"name": "the phonons' Boltzmann equation with three-phonon, four-phonon and isotope scattering, and wave-like tunnelling between branches, on forces from r²SCAN+rVV10", "program": "The DFT code, phono3py 4.13 and FourPhonon 1.3, with our own scripts for the force constants", "known_error": "In our tests near 300 K, some in PBEsol, crystals that were too anharmonic for this method or had imaginary modes came out at 0.3 to 4 times the measured value."}, "notes": ["An element's sites are numbered in the order in which the structure lists them.", "Wavevectors q are in the reciprocal axes of the conventional cell.", "The remaining notes are on the crystal's structure and ground state.", "The gap of a halide in r²SCAN+rVV10 is typically 25 to 35% too narrow, by our tests."], "caution": "Some of these results are doubtful; see the notes after them.", "structure": {"cell": {"a": 4.987, "b": 5.425, "c": 9.151, "beta": 97.23}, "sites": [["Ti", "4e", 0.1614, 0.1527, 0.1311], ["F", "4e", 0.0045, 0.6297, 0.7485], ["F", "4e", 0.206, 0.6076, 0.4935], ["F", "4e", 0.2504, 0.1228, 0.5106], ["F", "4e", 0.4709, 0.1029, 0.2383]], "relaxed_in": "r²SCAN+rVV10", "starting_structure": "a guess, made by putting other elements into another crystal's structure, and relaxing or resizing it with learned potentials"}, "values": {"conductivity_W_per_m_K": null}, "ground_state": {"method": "r²SCAN+rVV10", "program": "dft", "energy_above_hull_meV_per_atom": 10, "magnetic_order": "none"}, "notes_on_the_results": {"notes": ["The conductivity isn't settled, since at 600 K the calculated widths of its phonons are on average 10.7% of their frequencies, and we trust this perturbation theory only up to 8%. Without four-phonon scattering, whose calculated rates are unsure once they are so high, the mean width would be 6.3%. The fitted force constants give no imaginary phonon.", "Much of the heat would pass by tunnelling between modes, which this method overestimates in a crystal of weakly bound layers, chains or molecules. The solution itself came to 1.13 W/(m K), as a mean over directions. That and the figures below may be far off, and count as no values. In our tests, crystals that were too anharmonic mostly came out at 0.4 to 0.9 times their measured conductivities, but CuI at 4 times. The force constants were fitted to the forces in 70 randomly displaced supercells, with Born charges found by perturbation theory with r²SCAN.", "By direction, the solution came to 0.79 W/(m K) along a, 1.32 along b and 1.29 along c, and its principal values are 0.77, 1.29 and 1.32. The lowest lies 3° from the normal to b and c. The lowest isn't settled, since much of it is tunnelling between modes, which this method overestimates across weakly bound layers or chains.", "The heat capacity is 3.15 MJ/(m³ K). In displacements as large as classical thermal motion's, the cubic forces are 25% of the harmonic ones. The strongest bonds set that figure, which says little of a loosely held atom. Over all the modes, most of which carry little heat, the phonons' widths are on average 10.7% of their frequencies, and would be 6.3% without four-phonon scattering. Four-phonon collisions make 28% of the scattering of those that carry the heat.", "Half of the heat is carried by phonons below 55 cm⁻¹, and nine tenths below 517, in a spectrum that reaches 824 and whose widest gap runs from 399 to 479. Half is carried by free paths of over 3.0 nm, in modes that hold 1.1% of the heat capacity. Half is carried by phonons that are faster than 2.2 km/s, and half by those that live longer than 1.4 ps. These medians follow whichever modes still carry the heat, so more scattering can raise them.", "By frequency, in steps of 100 cm⁻¹ from zero, the shares of the heat are 74, 8, 6, 1, 0, 5 and 3%, with 2% above 700. By branch, counted from the lowest at each wavevector, the first 6 carry 23, 20, 22, 4, 3 and 1%, and the other 54 together 27%.", "These are the 8 modes with the largest shares of the heat on this mesh of 315 wavevectors, each with its number of equivalent wavevectors, its frequency, speed and lifetime, and their joint share: branch 3 at q = (0, 1/7, 0), ×2, 40 cm⁻¹, 4.3 km/s, 4.0 ps, 3.0%; branch 3 at q = (0, 0, 1/5), ×2, 34 cm⁻¹, 4.4 km/s, 3.9 ps, 2.4%; branch 3 at q = (1/9, 1/7, 0), ×4, 48 cm⁻¹, 3.9 km/s, 2.5 ps, 2.3%; branch 3 at q = (1/9, 0, 0), ×2, 25 cm⁻¹, 3.4 km/s, 5.8 ps, 2.2%; branch 2 at q = (1/9, 0, 0), ×2, 18 cm⁻¹, 2.4 km/s, 10 ps, 1.8%; branch 1 at q = (0, 1/7, 0), ×2, 21 cm⁻¹, 2.4 km/s, 7.3 ps, 1.8%; branch 2 at q = (0, 1/7, 1/5), ×4, 31 cm⁻¹, 2.6 km/s, 3.7 ps, 1.6%; branch 1 at q = (0, 1/7, 1/5), ×4, 27 cm⁻¹, 2.4 km/s, 4.2 ps, 1.5%. The modes nearest Γ also stand for the longer waves that the mesh misses, so their shares, and those of the lowest frequencies, depend on the mesh. The four-phonon rates are sampled at random, so the lifetime and share of a mode that is scattered mostly that way can be far off.", "It would be 25% higher without four-phonon scattering, the same with one isotope of each element, and the same by relaxation times, which treat every collision as resisting the flow. Tunnelling between modes gives 50% of it, or 0.57 W/(m K), which is left out of the shares of the heat above. Our own correction for the longest sound waves, which phono3py's mesh samples poorly, gives 7% of the conductivity. In grains of 100 nm, whose walls scatter every phonon, it is 1.09 W/(m K), or 96% as much. That includes 0.57 W/(m K) of tunnelling, which was calculated again with the walls' scattering added to the modes' widths. Of the heat in those grains, tunnelling aside, half is carried below 58 cm⁻¹ and nine tenths below 530, and the lowest three branches carry 62%. Tunnelling isn't calculated again for the mean values without four-phonon scattering and with one isotope of each element, but is held at 0.57 W/(m K).", "By the fitted force constants, the lowest optical mode at Γ is 71 cm⁻¹, moving the atoms mostly along b, with 74% of its kinetic energy on F (40% on F4 and 21% on F1) and 26% on Ti; and the lowest mode of the waves that double the cell, at q = (0, 0, 1/2), is 40 cm⁻¹, with 62% of its kinetic energy on F (20% on F4 and 18% on F1) and 38% on Ti. A mode can be low because its atoms are heavy, so these shares needn't show which atom is held most loosely.", "At 600 K its phonons are strongly damped. Heat then also shifts their frequencies, which is left out, and can change the value by a third or more.", "A separate calculation of its harmonic spectrum, by frozen waves, found no imaginary mode at its own wavevectors.", "The remaining notes are on the crystal's structure and ground state.", "The crystal lies 10 meV per atom above another structure of this formula, one from our own calculations in space group P-42_1m."]}, "run_times": {"this_property": ["Drawing of randomly displaced supercells: 2 s on 4 vCPUs (Intel Xeon).", "r²SCAN+rVV10 single point, 74 runs: from 6 s (100 atoms, 4 k-points) to 45 s (100 atoms, 6 k-points) on 16 vCPUs, summing to 22 min.", "r²SCAN DFPT permittivity and Born charges with their ground state (20 atoms, 36 k-points, further k-points of its own for the field's response): 28 s on 16 vCPUs (Intel Xeon).", "phono3py and FourPhonon, phonon Boltzmann transport with three-phonon scattering and randomly sampled four-phonon processes, after a fit of force constants to given forces (20 atoms, 315 three-phonon q-points): 5.4 min on 16 vCPUs (AMD EPYC).", "Together these used 7.4 vCPU-hours."]}}